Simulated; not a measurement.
{"formula": "Ga2S3", "space_group": "R-3m", "property": "vacancy", "of": {"defect": "S vacancy", "charge": 0}, "method": {"name": "r²SCAN+rVV10 supercell, relaxed in a fixed cell", "program": "dft", "known_error": "In 25 pure metals the vacancy's energy was 0.3 eV from the measured one on average and up to 1.1 eV off, and five vacancies other than O's in compounds with a gap were 0.2 to 1.1 eV too low; no alloy or metallic compound was checked, and of magnetic compounds only two oxides, whose O vacancies were 0.3 and 0.9 eV too high."}, "notes": ["Only the neutral defect was calculated, though in a crystal with a gap a charged one may cost less.", "An element's sites are numbered in the order in which the structure lists them."], "caution": "The crystal's structure or ground state is in some doubt; see the notes after the results.", "values": {"formation_energy_with_its_atom_put_in_its_element_eV": null, "element_as": null, "change_of_net_moment_muB": null}, "structure": {"cell": {"a": 3.527, "c": 26.258}, "sites": [["Ga", "6c", 0, 0, 0.3979], ["S", "3a", 0, 0, 0], ["S", "6c", 0, 0, 0.2256]], "relaxed_in": "r²SCAN+rVV10", "starting_structure": "a calculated one from the Materials Cloud three-dimensional crystals database, as copied in the data set Massive Atomic Diversity"}, "ground_state": {"method": "r²SCAN+rVV10", "program": "dft", "energy_above_hull_meV_per_atom": 144, "magnetic_order": "none"}, "notes_on_the_results": {"notes": ["Its energy isn't settled. Of the 34 atoms over 5.1 Å away, it moves 17 by more than the 0.5 Å that is allowed. The largest such move is S's 2.16 Å, so the supercell may be too small for it, or the crystal unstable. The crystal itself has a lower form, into which the defect lets it relax. With the atom put back, the supercell of 60 atoms relaxes to 73 meV per atom under the crystal, or 4.39 eV in all. There Ga has moved furthest, by 2.06 Å, and to within 0.1 Å the space group is R3m. In a supercell of 60 atoms that repeats every 10.6 Å, the calculation gave 1.45 eV for the vacancy on S1, against orthorhombic S₈ (space group Fddd). The vacancy is set against the supercell relaxed without it, which lies 4.39 eV under the undistorted crystal. A lone vacancy's energy in this crystal may be very different, so nothing here counts as a value. A learned potential (PET-OMat) finds the crystal itself ready to distort, as DFT does, so DFT started from the undistorted crystal. Other minima weren't looked for, and one may be lower.", "The remaining notes are on the crystal's structure and ground state.", "The crystal lies 144 meV per atom above another structure of this formula, a measured one (COD 8101056) in space group Cc.", "At its size, the gap in r²SCAN+rVV10 is typically 20 to 40% too narrow, by our tests, and can be under half the real one."]}, "run_times": {"this_property": ["The learned potential PET-OMat, relaxations of a supercell with a vacancy (59 atoms, 2 defect positions): 71 s on 16 vCPUs (AMD EPYC).", "r²SCAN+rVV10 relaxation in a fixed cell, 3 runs (12 k-points): from 29 s (59 atoms, 9 steps) to 2.2 min (59 atoms, 31 steps) on 16 vCPUs (Intel Xeon), summing to 4.3 min.", "r²SCAN+rVV10 single point, 3 runs: from 16 s (59 atoms, 12 k-points, spin-polarised) to 80 s (60 atoms, 36 k-points) on 16 vCPUs, summing to 2.5 min.", "r²SCAN+rVV10 single point, 2 runs (59 atoms): 4 s (12 k-points, spin-polarised) and 4 s (36 k-points) on one H100 GPU.", "r²SCAN+rVV10 single point, 3 runs: from 9 s (5 atoms, 144 k-points) to 63 s (59 atoms, 12 k-points, spin-polarised) on 4 vCPUs, summing to 83 s.", "Together these used 2.2 vCPU-hours and 8 s of an H100.", "Its runs, timed or not, include those on the perfect crystal, but not any shared ones behind its element's energy."]}}